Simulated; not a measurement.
{"formula": "YMgCrS4", "space_group": "Imma", "property": "electric field gradients and quadrupole couplings", "method": {"name": "r²SCAN", "program": "dft", "known_error": "In our tests on 74 crystals, none a known magnet or with a U, 83 quadrupole couplings lay typically 10% from the measured ones, but small ones can be far off, and in four salts with nearly degenerate d orbitals Fe's Mössbauer splittings were mostly 1.6 to 3 times too large."}, "notes": ["The gradients are for atoms at rest. Vzz is the tensor's principal value of largest size. A coupling is the size of eQVzz/h, for the isotope's tabulated quadrupole moment Q (Stone, IAEA, INDC(NDS)-0833, 2021). A site's number counts its element's sites in the structure's order.", "The gradients are those of the magnetic state, whose order, uneven filling of the orbitals or slight distortion can give a site a gradient or an asymmetry that the structure's symmetry forbids. Where it makes a site's atoms differ, the largest is given. An NQR line leaves out the hyperfine field of that order, which would split it.", "The remaining notes are on the crystal's structure and ground state.", "r²SCAN can choose the wrong magnetic order, or give one to a crystal that really has none."], "caution": "The crystal's structure or ground state is in some doubt; see the notes after the results.", "values": {"sites": {"Y": {"Vzz_1e21_V_per_m2": 3.95, "asymmetry": 0.36}, "Mg": {"Vzz_1e21_V_per_m2": 0.171, "asymmetry": 0.2, "Vzz_axis": "along a", "isotope": "25Mg", "quadrupole_coupling_size_MHz": 0.825, "highest_NQR_line_MHz": 0.245}, "Cr": {"Vzz_1e21_V_per_m2": -1.68, "asymmetry": 0.23, "isotope": "53Cr", "quadrupole_coupling_size_MHz": 6.09, "highest_NQR_line_MHz": 3.07}, "S1": {"Vzz_1e21_V_per_m2": -7.41, "asymmetry": 0.01, "isotope": "33S", "quadrupole_coupling_size_MHz": 12.4, "highest_NQR_line_MHz": 6.22}, "S2": {"Vzz_1e21_V_per_m2": 6.6, "asymmetry": 0.4, "isotope": "33S", "quadrupole_coupling_size_MHz": 11.1, "highest_NQR_line_MHz": 5.68}}}, "structure": {"cell": {"a": 7.458, "b": 7.632, "c": 10.681}, "sites": [["Y", "4a", 0, 0, 0], ["Mg", "4e", 0, 0.25, 0.623], ["Cr", "4c", 0.25, 0.25, 0.25], ["S", "8h", 0, 0.0321, 0.2538], ["S", "8i", 0.2499, 0.25, 0.0209]], "relaxed_in": "r²SCAN", "starting_structure": "a calculated one from the Materials Project"}, "ground_state": {"method": "r²SCAN", "program": "dft", "energy_above_hull_meV_per_atom": 74, "magnetic_order": "antiferromagnetic"}, "notes_on_the_results": {"notes": ["The remaining notes are on the crystal's structure and ground state.", "Without a U, the gap in r²SCAN of a compound with moments on an open d shell can be several times too narrow."]}, "run_times": {"this_property": ["r²SCAN single point with electric field gradients (28 atoms, 64 k-points, spin-polarised): 23 s on 16 vCPUs (AMD EPYC)."]}}